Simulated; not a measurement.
{"material": "amorphous SiO₂/largely crystalline HfO₂ with an oxide layer of 50% In and 50% Nb", "family": "dipole layers between amorphous silica and largely crystalline hafnia", "design": {"dopant": "Nb", "codopant": "In", "share": 50}, "added_cations_1e14_per_cm2": {"In": 3.63, "Nb": 3.63}, "method": "Learned potentials made this structure. NEP89 quenched the two films, and PET-MAD relaxed them, and then, with every mass set to 25 u, melted the middle of the stack at 5000 K, held it at 3200 K for 4.5 ps, cooled it to 1400 K in 9 ps and then to 100 K, and relaxed it. r²SCAN at 500 eV (PAW, Γ point, dipole correction) then relaxed it for up to 12 steps, towards 0.12 eV/Å. Atoms tagged 0 stayed where the potentials put them, and those tagged 2 moved as one body. The undoped stacks' and crystalline oxides' values were calculated beforehand in the DFT code, with the same PAW files. A threshold shift is the vacuum step of a blank, which is the same stack with a layer of HfO₂, less this stack's.", "check_against_measurements": "This method missed its check: for six elements, differences between mean shifts were 0.32 V off, where 0.25 was allowed and predicting no change gives 0.44. That supports a large change's direction, and not its size. The other quantities are unchecked. No measured shift was compared for In. No measured shift was compared for Nb.", "limits": "There is no silicon channel, gate metal or fixed charge, and the layer was put at the interface by hand. The potentials have no explicit long-range electrostatics. PET-MAD's energies favour large dipoles more than r²SCAN's do, so it probably exaggerates differences between layers. The slab's free faces can set its gap. The melt's height is fixed by an assumed volume for each oxide, which the added thickness mostly repeats.", "note": "This is one small glass. Its step scatters from glass to glass by 0.6 to 1.2 V, depending on the layer, so only the mean of many is a prediction. A state's shares are as the DFT code divides it among the atoms, and another division would give other shares.", "zero_of_the_shifts": "The blank only adds HfO₂ to HfO₂, which should shift nothing, yet its vacuum step lies 0.26 ± 0.05 V from that of the stack with no layer, for an unknown cause. So the zero of these shifts is unsure by about that much, and those from the blank were mostly more negative than the measured ones. This layer's mean shift is negative from the blank and positive from the stack with no layer, so the calculation doesn't show which way it moves a threshold.", "threshold_shift_of_all_cells_V": {"mean": -0.036, "standard_error": 0.068, "cells": 126, "mean_from_the_stack_with_no_layer": 0.229}, "r2SCAN": {"vacuum_step_hafnia_less_silica_eV": -1.649, "slab_gap_eV": 3.608, "highest_filled_state_shares": {"O": 0.95, "Si": 0.0, "Hf": 0.03, "In": 0.01, "Nb": 0.01}, "lowest_empty_state_shares": {"O": 0.37, "Si": 0.01, "Hf": 0.09, "In": 0.06, "Nb": 0.47}, "threshold_shift_V": 0.68, "largest_force_left_eV_per_angstrom": 0.077, "dopants": {"In": {"effective_coordination_number": 5.1, "oxygen_bond_angstrom": 2.159, "share_of_its_oxygens_on_Si": 0.11, "share_of_its_oxygens_on_Hf": 0.61}, "Nb": {"effective_coordination_number": 4.69, "oxygen_bond_angstrom": 1.922, "share_of_its_oxygens_on_Si": 0.2, "share_of_its_oxygens_on_Hf": 0.6}}, "Si_O_Si_bridges": 45, "oxygens_on_one_Si": 6, "O_O_bonds": 0}, "structure_from_the_learned_potentials": {"cell_angstrom": [10.5, 10.5, 30.0], "elements": "O O O Si O O Si O O Si Si Si O O Si Si O Si O Si O Si Si Si O O Si O Si O O O Si Si O O Si O O Si O O Si O O O O O O O O O O Si O Si Si O O Si O O O O O O O O Si O O O O Hf Hf O O O O O O O O Hf Hf O O Hf O O O Hf O O O O Hf Hf O O O O Hf O Hf O O O Hf O Hf Hf O O O O O Hf Hf Hf O O O Hf Hf O O Hf O Hf O O O Hf O Hf O O O O Hf O Hf O O O O O In O In O O O In Nb Nb O O O Nb O O Nb O In O O", "tags": "011011110011110001000010000011011101011110111101000011001110011110001010212112212221211212111111112222111222212212111221122122111222221121122211111111111111111111111111", "positions_angstrom": [[9.99, 1.163, 5.592], [6.858, 1.532, 11.039], [10.054, 3.916, 14.918], [6.334, 0.602, 7.382], [10.075, 8.243, 9.56], [6.461, 6.126, 12.481], [7.557, 2.832, 11.726], [0.384, 9.157, 11.673], [8.33, 4.993, 8.085], [7.31, 4.896, 9.349], [0.022, 1.775, 9.512], [4.524, 8.896, 10.129], [8.364, 9.865, 10.9], [0.268, 2.936, 10.609], [10.016, 8.405, 7.973], [2.273, 7.023, 7.202], [2.165, 5.665, 6.304], [6.899, 7.132, 11.31], [5.89, 4.426, 8.669], [10.462, 2.546, 6.382], [2.137, 4.033, 8.374], [7.879, 7.685, 6.159], [3.376, 3.895, 11.814], [8.198, 4.75, 6.468], [9.816, 9.944, 7.472], [5.176, 10.099, 6.83], [4.969, 8.501, 7.052], [7.59, 0.715, 6.364], [5.799, 4.837, 13.173], [7.069, 6.37, 9.909], [8.616, 7.689, 7.597], [3.901, 2.419, 11.409], [0.52, 4.296, 11.495], [9.456, 8.686, 10.992], [2.608, 6.528, 8.728], [7.844, 3.925, 10.542], [9.007, 10.452, 6.147], [9.975, 5.006, 12.459], [3.494, 4.791, 10.473], [7.731, 0.57, 10.076], [2.467, 0.251, 12.007], [3.49, 7.952, 6.608], [4.062, 1.371, 14.829], [8.446, 7.606, 11.697], [8.961, 1.466, 9.646], [6.013, 5.019, 14.751], [8.546, 9.016, 5.395], [8.778, 2.306, 12.69], [6.987, 0.029, 8.747], [0.841, 7.789, 7.252], [8.214, 6.169, 5.625], [1.482, 3.083, 6.021], [5.614, 8.142, 11.117], [3.979, 0.866, 11.847], [6.249, 7.796, 6.314], [5.566, 3.624, 7.27], [2.286, 5.183, 9.495], [2.662, 0.575, 15.278], [0.996, 0.47, 9.82], [2.477, 4.132, 6.789], [10.492, 2.224, 7.964], [6.491, 3.466, 12.735], [4.716, 10.461, 10.686], [2.832, 8.871, 10.26], [3.945, 2.946, 15.111], [5.664, 2.043, 7.582], [4.088, 3.887, 6.642], [4.992, 8.235, 8.641], [1.654, 9.891, 10.894], [6.736, 4.058, 6.221], [0.942, 5.384, 10.351], [9.41, 3.754, 6.038], [3.57, 0.331, 22.591], [9.167, 0.375, 20.465], [2.157, 5.588, 23.076], [1.855, 3.882, 12.364], [2.351, 8.986, 20.967], [8.778, 2.089, 24.555], [8.78, 9.085, 24.556], [2.419, 4.056, 18.796], [1.042, 0.338, 22.79], [6.293, 3.839, 22.791], [0.72, 9.089, 24.602], [3.915, 7.211, 17.082], [10.074, 0.337, 24.183], [5.106, 0.339, 18.71], [5.641, 7.802, 15.983], [2.158, 9.088, 23.076], [8.306, 6.733, 14.798], [8.779, 5.589, 24.558], [10.373, 0.546, 14.761], [8.929, 3.736, 20.513], [7.631, 2.085, 20.966], [4.863, 7.84, 18.724], [5.017, 0.765, 16.063], [7.734, 3.521, 18.853], [3.701, 7.313, 20.474], [6.346, 1.976, 19.323], [8.822, 7.332, 22.598], [3.528, 9.085, 24.549], [8.822, 0.333, 22.599], [0.72, 2.089, 24.603], [1.006, 8.958, 19.143], [2.426, 7.261, 18.759], [1.013, 2.336, 19.023], [6.294, 0.34, 22.79], [3.569, 3.835, 22.592], [1.041, 3.838, 22.788], [4.822, 7.338, 24.177], [0.028, 4.362, 19.445], [7.41, 9.089, 23.083], [2.156, 2.089, 23.075], [7.626, 9.096, 20.986], [5.968, 2.088, 24.604], [2.525, 5.6, 20.966], [0.469, 9.084, 17.203], [2.797, 10.015, 18.842], [4.821, 0.337, 24.176], [10.074, 3.837, 24.182], [1.062, 9.452, 15.416], [2.442, 2.074, 20.772], [1.043, 7.337, 22.79], [6.295, 7.339, 22.792], [3.736, 3.868, 20.418], [4.822, 3.837, 24.177], [5.968, 5.587, 24.605], [4.968, 5.594, 20.339], [6.348, 9.155, 19.375], [5.024, 3.427, 18.692], [7.408, 2.089, 23.082], [3.527, 2.086, 24.546], [3.529, 5.589, 24.547], [0.722, 5.587, 24.602], [10.074, 7.337, 24.182], [4.954, 9.154, 20.827], [8.852, 7.421, 20.458], [3.571, 7.333, 22.591], [4.964, 2.003, 20.765], [7.46, 7.485, 19.007], [8.819, 3.836, 22.599], [7.409, 5.588, 23.084], [5.968, 9.09, 24.604], [3.732, 0.298, 20.507], [5.191, 5.572, 17.162], [7.776, 5.497, 17.172], [2.998, 8.932, 16.402], [4.579, 0.889, 13.366], [4.237, 4.706, 12.895], [9.071, 3.896, 16.97], [7.655, 0.313, 19.056], [3.795, 3.863, 16.944], [10.442, 2.522, 17.443], [2.728, 1.786, 17.69], [10.156, 2.166, 20.673], [10.198, 6.01, 14.268], [6.808, 6.366, 15.773], [9.433, 2.166, 14.506], [0.712, 7.776, 14.523], [0.327, 0.391, 19.2], [10.073, 9.061, 20.635], [3.549, 0.199, 17.165], [8.089, 2.258, 15.672], [7.957, 5.558, 20.861], [1.147, 5.66, 18.365], [0.001, 7.006, 19.328], [6.463, 5.436, 18.888], [2.607, 5.668, 16.818], [0.031, 5.579, 16.973]]}, "structure_after_r2SCAN": {"cell_angstrom": [10.5, 10.5, 30.0], "elements": "O O O Si O O Si O O Si Si Si O O Si Si O Si O Si O Si Si Si O O Si O Si O O O Si Si O O Si O O Si O O Si O O O O O O O O O O Si O Si Si O O Si O O O O O O O O Si O O O O Hf Hf O O O O O O O O Hf Hf O O Hf O O O Hf O O O O Hf Hf O O O O Hf O Hf O O O Hf O Hf Hf O O O O O Hf Hf Hf O O O Hf Hf O O Hf O Hf O O O Hf O Hf O O O O Hf O Hf O O O O O In O In O O O In Nb Nb O O O Nb O O Nb O In O O", "tags": "011011110011110001000010000011011101011110111101000011001110011110001010212112212221211212111111112222111222212212111221122122111222221121122211111111111111111111111111", "positions_angstrom": [[9.99, 1.163, 5.592], [6.855, 1.508, 10.984], [10.229, 3.466, 14.846], [6.334, 0.602, 7.382], [10.068, 8.215, 9.558], [6.472, 6.118, 12.541], [7.612, 2.778, 11.662], [0.389, 9.13, 11.664], [8.33, 4.993, 8.085], [7.31, 4.896, 9.349], [0.061, 1.718, 9.491], [4.525, 8.854, 10.131], [8.355, 9.819, 10.898], [0.359, 2.86, 10.59], [10.016, 8.405, 7.973], [2.273, 7.023, 7.202], [2.165, 5.665, 6.304], [6.899, 7.111, 11.349], [5.89, 4.426, 8.669], [10.462, 2.546, 6.382], [2.137, 4.033, 8.374], [7.879, 7.685, 6.159], [3.406, 3.853, 11.824], [8.198, 4.75, 6.468], [9.816, 9.944, 7.472], [5.176, 10.099, 6.83], [4.969, 8.501, 7.052], [7.59, 0.715, 6.364], [5.849, 4.771, 13.155], [7.062, 6.346, 9.951], [8.616, 7.689, 7.597], [3.946, 2.372, 11.463], [0.555, 4.215, 11.485], [9.458, 8.647, 10.996], [2.608, 6.528, 8.728], [7.89, 3.884, 10.486], [9.007, 10.452, 6.147], [9.962, 4.835, 12.457], [3.507, 4.745, 10.475], [7.752, 0.533, 10.066], [2.457, 0.238, 11.969], [3.49, 7.952, 6.608], [4.072, 1.05, 14.814], [8.45, 7.576, 11.716], [9.007, 1.408, 9.666], [6.06, 4.828, 14.74], [8.546, 9.016, 5.395], [8.818, 2.15, 12.585], [6.987, 0.029, 8.747], [0.841, 7.789, 7.252], [8.214, 6.169, 5.625], [1.482, 3.083, 6.021], [5.6, 8.104, 11.137], [3.988, 0.8, 11.828], [6.249, 7.796, 6.314], [5.566, 3.624, 7.27], [2.3, 5.174, 9.502], [2.734, 0.145, 15.236], [1.024, 0.401, 9.765], [2.477, 4.132, 6.789], [10.492, 2.224, 7.964], [6.562, 3.438, 12.666], [4.712, 10.424, 10.643], [2.841, 8.812, 10.281], [3.867, 2.618, 15.072], [5.664, 2.043, 7.582], [4.088, 3.887, 6.642], [4.992, 8.235, 8.641], [1.66, 9.846, 10.872], [6.736, 4.058, 6.221], [0.96, 5.346, 10.378], [9.41, 3.754, 6.038], [3.639, -0.202, 22.568], [9.222, -0.134, 20.45], [2.226, 5.055, 23.053], [1.889, 3.849, 12.376], [2.412, 8.464, 20.94], [8.847, 1.556, 24.533], [8.849, 8.552, 24.534], [2.468, 3.554, 18.768], [1.111, -0.195, 22.768], [6.362, 3.306, 22.768], [0.789, 8.556, 24.58], [3.967, 6.774, 17.094], [10.143, -0.196, 24.16], [5.167, -0.176, 18.652], [5.773, 7.459, 16.177], [2.227, 8.555, 23.054], [8.431, 6.404, 14.912], [8.848, 5.056, 24.536], [10.411, 0.168, 14.647], [8.98, 3.221, 20.488], [7.69, 1.563, 20.942], [4.894, 7.314, 18.769], [5.042, 0.494, 16.052], [7.777, 2.997, 18.836], [3.739, 6.794, 20.464], [6.408, 1.455, 19.29], [8.89, 6.799, 22.576], [3.597, 8.553, 24.526], [8.891, -0.2, 22.577], [0.788, 1.556, 24.581], [1.06, 8.477, 19.104], [2.466, 6.774, 18.744], [1.046, 1.843, 19.009], [6.363, -0.193, 22.768], [3.637, 3.302, 22.57], [1.109, 3.305, 22.765], [4.89, 6.805, 24.155], [0.078, 3.866, 19.428], [7.479, 8.556, 23.061], [2.225, 1.556, 23.053], [7.682, 8.561, 20.96], [6.036, 1.555, 24.582], [2.568, 5.074, 20.938], [0.55, 8.686, 17.161], [2.868, 9.514, 18.816], [4.89, -0.196, 24.154], [10.143, 3.304, 24.159], [1.116, 9.1, 15.369], [2.5, 1.555, 20.745], [1.112, 6.804, 22.767], [6.364, 6.806, 22.77], [3.784, 3.346, 20.394], [4.89, 3.305, 24.154], [6.037, 5.054, 24.582], [5.014, 5.064, 20.33], [6.404, 8.632, 19.352], [5.069, 2.917, 18.666], [7.477, 1.556, 23.06], [3.595, 1.553, 24.524], [3.597, 5.056, 24.525], [0.79, 5.054, 24.58], [10.142, 6.804, 24.159], [5.024, 8.66, 20.814], [8.912, 6.909, 20.431], [3.639, 6.801, 22.569], [5.031, 1.476, 20.732], [7.515, 6.969, 18.976], [8.888, 3.303, 22.577], [7.478, 5.056, 23.062], [6.037, 8.557, 24.581], [3.791, -0.222, 20.481], [5.242, 5.133, 17.168], [7.843, 4.987, 17.179], [3.088, 8.5, 16.373], [4.61, 0.661, 13.331], [4.278, 4.656, 12.904], [9.115, 3.398, 16.904], [7.71, -0.212, 19.041], [3.859, 3.434, 16.935], [10.445, 2.021, 17.458], [2.726, 1.279, 17.667], [10.21, 1.662, 20.662], [10.301, 5.634, 14.331], [6.93, 6.029, 15.867], [9.496, 1.804, 14.367], [0.802, 7.418, 14.496], [0.38, -0.105, 19.205], [10.126, 8.549, 20.605], [3.619, -0.252, 17.141], [8.154, 1.921, 15.549], [8.018, 5.043, 20.844], [1.197, 5.17, 18.331], [0.042, 6.52, 19.27], [6.512, 4.912, 18.875], [2.657, 5.222, 16.826], [0.084, 5.082, 16.934]]}, "run_times": ["melt and quench of 2 cells with the learned potential PET-MAD, 64 runs (168 atoms): 4,223 to 6,777 s each on 4 vCPUs (AMD EPYC).", "r²SCAN relaxation, 127 runs (168 atoms): 143 to 1,041 s each on 16 vCPUs (AMD EPYC, Intel Xeon).", "HSE06 single point, 4 runs (168 atoms): 606 to 761 s each on 16 vCPUs (AMD EPYC, Intel Xeon)."]}